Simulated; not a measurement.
{"formula": "Sc8Zr4In", "space_group": "C2/m", "property": "orbital make-up of the electronic states", "method": {"name": "r²SCAN, with Löwdin's projections of the states", "program": "our DFT code", "known_error": "In our tests on 61 crystals, our DFT code and VASP agreed within 0.05 eV on a centre and 1 point on a share nine times in ten, but another choice of orbitals often changes a share by 10 to 60% of itself, and typically moves a centre by 0.1 eV, or by 0.3 for an early metal's d and 0.7 for a metal's p."}, "notes": ["Our DFT code projects the states on free atoms' orbitals, made orthogonal by Löwdin's method, and our own script averages over energy, so counts and shares are approximate.", "A shell's centre is the mean energy of the middle 80% of its filled states, over all its element's atoms, and its marks are the means around their 10% and 90% points. Its count includes its share of the bonds, so a formally empty shell has one too.", "Energies are from the Fermi level, and states are counted down to −17 eV. A shell may have gaps between its marks, so its centre is a mean and needn't be a level. Weight in a distant band can pull a mark far out, and the centre too.", "Densities of states are of both spins, and are converged to about 5%, except beside narrow peaks and in dips. Those at the Fermi level are averaged over about 0.1 eV, so beside a steep edge they take in its tail.", "The rest of the states lies in shells that aren't named, such as most elements' outer s, or in no orbital, as between the atoms. Most metals' empty p shells aren't projected on, so their neighbours' counts and shares take in part of that weight.", "The d shell of Sc is wide enough to take in part of the neighbours' states, so its weight in the filled states and at the Fermi level can be too high.", "These states are calculated without spin–orbit coupling, which would split In 5p."], "caution": "The crystal's structure or ground state is in some doubt; see the notes after the results.", "values": {"filled_shells": {"Sc 3d": {"electrons_per_atom": 1.8, "centre_eV": -0.95, "lower_mark_eV": -2.2, "upper_mark_eV": -0.2}, "Zr 4d": {"electrons_per_atom": 3.2, "centre_eV": -1.09, "lower_mark_eV": -2.2, "upper_mark_eV": -0.2}, "In 5s": {"electrons_per_atom": 1.2, "centre_eV": -5.73, "lower_mark_eV": -7.3, "upper_mark_eV": -2.5}, "In 5p": {"electrons_per_atom": 2.6, "centre_eV": -2.17, "lower_mark_eV": -4.9, "upper_mark_eV": -0.5}}, "states_at_the_fermi_level_per_eV_per_atom": 1.14, "mean_states_per_eV_per_atom_in_ranges_from_the_fermi_level": {"−1.5 to 0 eV": 1.22, "−0.3 to 0 eV": 1.31, "0 to 0.3 eV": 1.13, "0 to 1.5 eV": 1.29}, "shares_at_the_fermi_level_percent": {"Sc 3d": 54, "Zr 4d": 30, "In 5p": 2, "the rest": 13}, "states_at_the_fermi_level_per_eV_per_atom_of_its_element": {"Sc 3d": 1.01, "Zr 4d": 1.12, "In 5s": 0.039, "In 5p": 0.33}}, "structure": {"cell": {"a": 15.654, "b": 3.217, "c": 12.81, "beta": 106.26}, "sites": [["Sc", "4i", 0.2589, 0, 0.2965], ["Sc", "4i", 0.3169, 0, 0.947], ["Sc", "4i", 0.4333, 0, 0.777], ["Sc", "4i", 0.4601, 0, 0.3876], ["Zr", "4i", 0.1203, 0, 0.8237], ["Zr", "4i", 0.1557, 0, 0.4724], ["In", "2a", 0, 0, 0]], "relaxed_in": "r²SCAN", "starting_structure": "a calculated one from the Alexandria database"}, "ground_state": {"method": "r²SCAN", "program": "our DFT code", "energy_above_hull_meV_per_atom": 90, "magnetic_order": "ferromagnetic", "kind_of_order_is_decided_in_this_method": false}, "notes_on_the_results": {"notes": ["Within 1.5 eV of the Fermi level the density of states, per eV and atom and averaged over about 0.1 eV, is highest (1.75) at +1.45 eV. Within 1.5 eV of the Fermi level it is lowest (1.00) at the lower end of that range.", "The remaining notes are on the crystal's structure and ground state.", "The magnetic order is undecided, since the lowest states are too close to rank with confidence. DFT often gives a metal weak moments that the real one lacks, so this one's may not be real."]}, "run_times": {"this_property": ["Our DFT code, r²SCAN single point with density of states, 2 runs (13 atoms, 2,646-point k-mesh for the density of states, spin-polarised): 7.7 min (363 k-points) and 10 min (1,445 k-points) on 16 vCPUs."]}}